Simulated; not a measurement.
{"formula": "Zr4C2BiP", "space_group": "P-6m2", "property": "vacancy", "of": {"defect": "Zr vacancy", "site": ["Zr", "2h", "1/3", "2/3", 0.1819], "charge": 0}, "method": {"name": "r²SCAN supercell, relaxed in a fixed cell", "program": "dft", "known_error": "In 25 pure metals the vacancy's energy was 0.3 eV from the measured one on average and up to 1.1 eV off; no alloy or metallic compound was checked, and of magnetic compounds only two oxides, whose O vacancies were 0.3 and 0.9 eV too high."}, "notes": ["It is in a supercell of 72 atoms that repeats every 10.4 Å.", "In the compound the chemical potential of Zr is at most its element's, and wherever it is lower, the vacancy costs less by as much.", "An element's sites are numbered in the order in which the structure lists them.", "The values leave out spin–orbit coupling."], "values": {"formation_energy_with_its_atom_put_in_its_element_eV": 3.69, "the_same_with_no_atom_moved_eV": 4.23, "element_as": "ω-Zr (space group P6/mmm, lower in r²SCAN than its usual form)", "change_of_net_moment_muB": 0.0}, "structure": {"cell": {"a": 3.456, "c": 13.381}, "sites": [["Zr", "2g", 0, 0, 0.3674], ["Zr", "2h", "1/3", "2/3", 0.1819], ["C", "2i", "2/3", "1/3", 0.2709], ["Bi", "1a", 0, 0, 0], ["P", "1d", "1/3", "2/3", 0.5]], "relaxed_in": "r²SCAN", "starting_structure": "a calculated one from the Open Quantum Materials Database"}, "ground_state": {"method": "r²SCAN", "program": "dft", "energy_above_hull_meV_per_atom": 58, "magnetic_order": "none"}, "notes_on_the_results": {"notes": ["Of the sites that DFT relaxed, the cheapest is Zr2. The energy with no atom moved is rough, since it adds the gain by relaxing as found on the relaxation's coarser k-points.", "Relaxing moves the nearest atoms: 3 C by 0.14 Å outwards.", "The final run's finer k-points raised the vacancy's energy by 0.10 eV, which is included. A learned potential (PET-OMat) gave DFT its first guess, and found no other low minimum by pushing the atoms around this vacancy. A further site was relaxed only with that potential, which puts Zr1 higher, though it can misrank them."]}, "run_times": {"this_property": ["The learned potential PET-OMat, relaxations of a supercell with a vacancy (71 atoms, 2 defect positions): 30 s on 16 vCPUs (Intel Xeon).", "r²SCAN relaxation in a fixed cell, 2 runs (18 k-points): 42 s (72 atoms, 4 steps) and 50 s (71 atoms, 5 steps) on 16 vCPUs (AMD EPYC).", "r²SCAN single point, 4 runs (71 atoms): from 29 s (18 k-points) to 89 s (180 k-points) on 16 vCPUs (AMD EPYC), summing to 3.6 min.", "r²SCAN single point, 2 runs (8 atoms): 6 s (162 k-points) and 17 s (1,620 k-points) on 4 vCPUs (AMD EPYC).", "Together these used 92 vCPU-minutes.", "Its runs, timed or not, include those on the perfect crystal, but not any shared ones behind its element's energy."]}}